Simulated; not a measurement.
{"formula": "C18H10Cl2CuN4", "space_group": "P-1", "property": "Bader charges", "method": {"name": "r²SCAN+rVV10, with Bader's analysis of the density", "program": "our DFT code", "known_error": "In our tests on over 100 crystals, our DFT code's and VASP's mean charges of an element differed by 0.01 e in the median, and by about 0.3 e at most, in perchlorates, where our DFT code's match a calculation with all the electrons."}, "notes": ["Sites are numbered by element in the order of the structure's list, and are given only where an element's atoms differ by 0.05 e or more.", "A Bader charge is not an oxidation state: in a salt it's usually smaller, and in an alloy it also counts how the atoms share the space.", "Our own script averages the atoms' charges, and gives any maximum of the density on a bond between two like atoms of a non-metal or metalloid to those atoms.", "The remaining notes are on the crystal's structure and ground state.", "r²SCAN binds monovalent Cu in halides too weakly against divalent Cu and the metal, by 0.3 to 0.5 eV for each Cu atom in our tests against measurement. So it makes the real CuCl, CuBr and CuI unstable, and halides with less Cu too stable.", "Without a U, the gap in r²SCAN+rVV10 of a compound with moments on an open d shell can be several times too narrow.", "r²SCAN+rVV10 can choose the wrong magnetic order, or give one to a crystal that really has none."], "structure": {"cell": {"a": 7.025, "b": 7.803, "c": 14.499, "alpha": 99.94, "beta": 100.62, "gamma": 98.34}, "sites": [["Cu", "2i", 0.2397, 0.4488, 0.4833], ["C", "2i", 0.01, 0.6043, 0.7005], ["C", "2i", 0.063, 0.399, 0.8439], ["C", "2i", 0.0647, 0.6789, 0.2489], ["C", "2i", 0.0763, 0.8541, 0.6388], ["C", "2i", 0.0915, 0.5756, 0.3182], ["C", "2i", 0.1344, 0.6832, 0.7894], ["C", "2i", 0.1574, 0.5812, 0.8644], ["C", "2i", 0.1663, 0.8539, 0.2724], ["C", "2i", 0.2058, 0.9415, 0.7247], ["C", "2i", 0.2028, 0.3746, 0.9948], ["C", "2i", 0.233, 0.8574, 0.8011], ["C", "2i", 0.2352, 0.2728, 0.066], ["C", "2i", 0.2833, 0.9174, 0.3626], ["C", "2i", 0.2921, 0.5586, 0.0163], ["C", "2i", 0.3014, 0.805, 0.4277], ["C", "2i", 0.3491, 0.3505, 0.1548], ["C", "2i", 0.4089, 0.6341, 0.1089], ["C", "2i", 0.4365, 0.5323, 0.1766], ["N", "2i", 0.0215, 0.3096, 0.3724], ["N", "2i", 0.0873, 0.2986, 0.9085], ["N", "2i", 0.2099, 0.6376, 0.4057], ["N", "2i", 0.2672, 0.6589, 0.9499], ["H", "2i", 0.0487, 0.9177, 0.5782], ["H", "2i", 0.1496, 0.9358, 0.2193], ["H", "2i", 0.1665, 0.134, 0.0481], ["H", "2i", 0.2801, 0.0752, 0.7289], ["H", "2i", 0.3291, 0.9211, 0.8696], ["H", "2i", 0.3603, 0.0533, 0.3839], ["H", "2i", 0.3748, 0.2746, 0.2103], ["H", "2i", 0.3918, 0.8494, 0.4991], ["H", "2i", 0.4735, 0.7735, 0.1235], ["H", "2i", 0.4757, 0.4111, 0.7517], ["Cl", "2i", 0.2288, 0.2333, 0.5671], ["Cl", "2i", 0.4659, 0.6336, 0.606]], "relaxed_in": "r²SCAN+rVV10", "starting_structure": "a measured one from the Crystallography Open Database"}, "values": {"mean_charges_e": {"Cu": 1.04, "C": 0.24, "N": -1.29, "H": 0.1, "Cl": -0.64}, "charges_of_unlike_sites_e": {"C1": 0.53, "C2": 0.61, "C3": 0.02, "C4": 0.56, "C5": 0.54, "C6": 0.01, "C7": 0.62, "C8": -0.02, "C9": 0.0, "C10": 0.54, "C11": -0.01, "C12": -0.03, "C13": 0.0, "C14": 0.54, "C15": 0.58, "C16": -0.03, "C17": -0.03, "C18": -0.04, "N1": -1.32, "N2": -1.27, "N3": -1.31, "N4": -1.26, "H1": 0.15, "H2": 0.09, "H3": 0.07, "H4": 0.09, "H5": 0.1, "H6": 0.12, "H7": 0.08, "H8": 0.12, "H9": 0.06, "H10": 0.1}, "mean_basin_volumes_Å3": {"Cu": 11.6, "C": 9.6, "N": 14.4, "H": 6.5, "Cl": 29.1}}, "ground_state": {"method": "r²SCAN+rVV10", "program": "our DFT code", "energy_above_hull_meV_per_atom": 233, "magnetic_order": "antiferromagnetic"}, "notes_on_the_results": {"notes": ["The basins leave out 3% of the cell, where the density is under 0.001 electrons per bohr³."]}, "run_times": {"this_property": ["Our DFT code, r²SCAN+rVV10 single point with Bader charges (70 atoms, 60 k-points, spin-polarised): 5.9 min on 16 vCPUs (Intel Xeon)."]}}